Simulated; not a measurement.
{"formula": "La3Al2Si2", "space_group": "C2/m", "property": "magnetic ground state among collinear orders", "method": {"name": "r²SCAN", "program": "dft", "known_error": "On metals with no moment on V to Ni or in an f shell in our tests, it told rightly whether a magnet has a net moment or is an antiferromagnet in 4 of 7, gave moments to 7 of 18 that have no magnetic order, and made weak magnets' moments several times too large. Its competing phases and elements may have used any of our builds. Put on one zero, their energies agreed within 0.13 meV per atom in nine of ten, but about one magnetic run in fifty ended in another state."}, "caution": "Some of these results are doubtful; see the notes after them.", "values": {"magnetic_order": "none", "kind_of_order_is_decided_in_this_method": true, "net_moment_μB_per_formula_unit": 0.0}, "structure": {"cell": {"a": 11.334, "b": 4.575, "c": 7.241, "beta": 110.1}, "sites": [["La", "2a", 0, 0, 0], ["La", "4i", 0.1757, 0, 0.5978], ["Al", "4i", 0.2959, 0, 0.0843], ["Si", "4i", 0.4873, 0, 0.6649]], "relaxed_in": "r²SCAN", "starting_structure": "a calculated one from the Alexandria database"}, "ground_state": {"method": "r²SCAN", "program": "dft", "energy_above_hull_meV_per_atom": 62}, "notes_on_the_results": {"notes": ["The crystal lies 62 meV per atom above another structure of this formula, one built by analogy with a form of Ba₃Al₂Si₂, in space group Immm.", "No lower state came from starting with parallel or opposed spins. The first, coarse run had moments, which died in the relaxation."]}}